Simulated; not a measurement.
{"formula": "Ca2BrCl3", "space_group": "C2/m", "property": "Bader charges", "method": {"name": "r²SCAN+rVV10, with Bader's analysis of the density", "program": "our DFT code", "known_error": "In our tests on over 100 crystals, our DFT code's and VASP's mean charges of an element differed by 0.01 e in the median, and by about 0.3 e at most, in perchlorates, where our DFT code's match a calculation with all the electrons."}, "notes": ["A Bader charge is not an oxidation state: in a salt it's usually smaller, and in an alloy it also counts how the atoms share the space.", "Our own script averages the atoms' charges, and gives any maximum of the density on a bond between two like atoms of a non-metal or metalloid to those atoms.", "The remaining notes are on the crystal's structure and ground state.", "The gap of a halide in r²SCAN+rVV10 is typically 25 to 35% too narrow, by our tests."], "structure": {"cell": {"a": 16.473, "b": 4.148, "c": 11.64, "beta": 121.57}, "sites": [["Ca", "4i", 0.1286, 0, 0.3671], ["Ca", "4i", 0.3762, 0, 0.1057], ["Br", "4i", 0.065, 0, 0.6936], ["Cl", "4i", 0.1971, 0, 0.0733], ["Cl", "4i", 0.3175, 0, 0.4525], ["Cl", "4i", 0.4345, 0, 0.8176]], "relaxed_in": "r²SCAN+rVV10", "starting_structure": "a calculated one from the Alexandria database"}, "values": {"mean_charges_e": {"Ca": 1.59, "Br": -0.77, "Cl": -0.81}, "mean_basin_volumes_Å3": {"Ca": 13.4, "Br": 39.3, "Cl": 33.8}}, "ground_state": {"method": "r²SCAN+rVV10", "program": "our DFT code", "energy_above_hull_meV_per_atom": 23, "magnetic_order": "none"}, "run_times": {"this_property": ["Our DFT code, r²SCAN+rVV10 single point with Bader charges (12 atoms, 120 k-points): 9 s on 16 vCPUs (Intel Xeon)."]}}